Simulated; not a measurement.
{"material": "amorphous SnO₂", "defect": "interstitial Li", "method": "These results are calculated by density functional theory, in the hybrid HSE06 unless a key names another functional. The film is modelled by 6 periodic cells, with no surface, which were chosen from 8 for a low energy and a wide gap. First the learned potential PET-MAD-S 1.6 quenched them from the melt at about 60 K/ps, with springs to keep hot anions from pairing. r²SCAN then aged each by keeping whichever of over 100 local disturbances lowered it, and r²SCAN+rVV10 relaxed it to zero stress. Plain r²SCAN then relaxed its atoms once more. Each site is a random hollow of a cell. The film only relaxes about the defect, and isn't melted or annealed with it, so an impurity that was there during growth may be bonded otherwise. The search can move the defect by a bond or more, and to another place at each charge. Our plane-wave PAW DFT code relaxed each charge at fixed volume and spin, first in r²SCAN (500 eV) from distorted starts and from the neighbouring charges' structures, and then in HSE06 (450 eV) from the best of those, at the k-point (¼, ¼, ¼), with Γ too for the band edges. Spin–orbit coupling and zero-point motion are left out. Charged cells have Kumagai and Oba's correction, and vertical levels that of Gake et al., both in our own code, with the film's dielectric constants from perturbation theory in r²SCAN, at Γ in one to three of its cells.", "known_error": "In our tests, mostly on vacancies, H and main-group guests in oxides and nitrides, a site's thermodynamic level in HSE06 moved by 0.05 eV in VASP at the same structures (root mean square), by 0.2 in a cell four times as large, and by 0.2 with 60% more starts, which moved a mean of six sites by 0.1. Most hardly moved, and a few by 1 eV or more. Those starts moved HSE06's vertical levels by 0.4 eV, and formation energies in both HSE06 and r²SCAN by 0.2, apart from two sites in Si₃N₄. Where we compared them, HSE06's gaps of such cells lay from about 1.5 eV under measured ones (SiO₂ and AlN) to about 1 over (Nb₂O₅), so whether a level near an edge is in a real film's gap isn't settled.", "check_against_measurements": "In HSE06, eleven vertical levels in amorphous oxides were 0.9 eV from measured absorption, photoemission and detrapping energies (root mean square), which misses our bar of 0.6, though an absorption also has the attraction that these leave out. The error in a change was 1.2 eV, against 2.1 for predicting none. HSE06's thermodynamic levels in two silicate glasses failed against redox potentials in melts: under 80% of pairs were in order, and changes were worse than predicting none. A melt compensates each charge and these cells don't, and the errors follow the defect's charge, by about 1 eV for each unit.", "definitions": "A level is the Fermi level at which two relaxed charges are equal in energy, whatever barrier lies between them. A vertical level keeps the atoms of its first charge, and has no attraction between electron and hole. Each method's edges are its own highest filled and lowest empty levels of the same cell with nothing added. They can be tail states, and they and the film's own traps can lie on the miscoordinated atoms that a fast quench leaves. U is the level at which a charge gains an electron less that at which it loses one. It is given only at sites where every carrier is on or beside the defect, and the spin on the Li changes in both steps with no bond between anions made or broken, so its mean needn't be the difference of the mean levels. A carrier counts as spread if under about half of it lies in a sphere of 15 atoms' volume. So small a cell can't hold a shallow, hydrogen-like state. A state with no unpaired electron is spin-restricted. Each method has its own state of each charge, which is the lowest that it found, except that one with a spread carrier has to be 0.7 eV lower to count, and one with a carrier trapped elsewhere 0.5 eV. Charges that weren't tried can be lower, as the film itself can trap further carriers. A bond is any contact within 0.45 Å of the covalent radii's sum that no third atom bridges at over 80°. Formation energies have the Fermi level at the method's own valence edge, and exchange atoms with bcc Li. They leave out what the glass itself gained, where undoing the defect shows a gain. If the Li held all the change, its formal valence would be the charge. An atom's spin or share is that in its Voronoi cell.", "charges_tried": ["+1", "0"], "site": "6 of 6", "place_angstrom": [1.02, 9.24, 3.71], "the_host_cells_atoms_by_number_of_bonds_in_r2scan": {"O": {"2": 8, "3": 61, "4": 1}, "Sn": {"5": 7, "6": 28}}, "structure_before_relaxing_made_from_the_r2scan_host": {"lattice_angstrom": [[11.036, -0.02, -0.331], [-0.02, 10.767, -0.171], [-0.331, -0.171, 11.378]], "positions_angstrom": {"O1": [4.85, 9.28, 6.89], "O2": [3.89, 9.91, 4.09], "O3": [2.71, 6.24, 3.47], "O4": [9.47, 9.41, 8.02], "O5": [6.16, 4.84, 8.57], "O6": [8.44, 7.43, 4.58], "O7": [1.76, 2.31, 2.91], "O8": [10.11, 1.2, 3.82], "O9": [5.57, 9.32, 1.49], "O10": [2.18, 9.19, 8.8], "O11": [1.41, 1.11, 9.73], "O12": [7.77, 2.54, 9.96], "O13": [6.33, 2.31, 7.04], "O14": [0.44, 9.58, 10.88], "O15": [3.7, 8.34, 10.75], "O16": [6.9, 0.8, 0.77], "O17": [3.95, 3.95, 4.07], "O18": [7.13, 0.04, 8.0], "O19": [1.82, 6.3, 9.83], "O20": [2.27, 10.71, 1.93], "O21": [5.94, 9.47, 9.78], "O22": [2.13, 7.87, 5.91], "O23": [10.85, 1.7, 0.72], "O24": [-0.2, 7.07, 3.4], "O25": [8.54, 2.58, 1.86], "O26": [10.04, 9.32, 5.06], "O27": [0.37, 2.41, 6.87], "O28": [5.15, 2.22, 10.38], "O29": [0.41, 4.64, 2.21], "O30": [4.96, 6.5, 1.28], "O31": [3.71, 0.07, 11.08], "O32": [8.27, 8.08, 1.56], "O33": [3.18, 2.52, 0.39], "O34": [0.71, 10.38, 7.2], "O35": [2.19, 5.55, 7.22], "O36": [7.56, 7.76, 10.46], "O37": [3.95, 7.14, 8.32], "O38": [6.51, 0.27, 5.11], "O39": [2.63, 3.28, 8.81], "O40": [7.45, 5.03, 0.3], "O41": [5.82, 8.35, 4.37], "O42": [4.09, 4.14, 6.58], "O43": [0.75, 4.85, 5.16], "O44": [4.21, 1.64, 5.51], "O45": [4.13, 0.46, 8.41], "O46": [6.8, 5.04, 5.98], "O47": [0.28, 3.77, 10.74], "O48": [0.1, 4.55, 8.33], "O49": [8.9, 5.67, 9.53], "O50": [8.75, 3.62, 7.44], "O51": [8.96, 1.18, 6.1], "O52": [8.42, 10.25, 10.65], "O53": [2.62, 5.11, 1.09], "O54": [7.68, 7.57, 7.45], "O55": [9.31, 3.83, 4.5], "O56": [1.39, 0.34, 4.61], "O57": [9.99, 1.33, 8.86], "O58": [6.19, 5.39, 3.31], "O59": [2.34, 7.82, 1.09], "O60": [9.43, 5.92, 6.42], "O61": [4.3, 4.95, 10.26], "O62": [8.78, 5.51, 2.22], "O63": [4.53, 6.48, 5.41], "O64": [-0.05, 7.38, 8.27], "O65": [10.6, 9.62, 1.99], "O66": [6.87, 2.84, 3.99], "O67": [7.91, 10.31, 2.98], "O68": [4.86, 1.07, 2.82], "O69": [10.82, 6.63, 0.1], "O70": [5.52, 3.57, 1.5], "Sn71": [4.28, 5.11, 2.45], "Sn72": [-0.12, 5.76, 9.91], "Sn73": [5.42, 0.49, 6.83], "Sn74": [8.78, 6.56, 0.27], "Sn75": [3.81, 5.01, 8.33], "Sn76": [3.31, 1.68, 9.77], "Sn77": [8.8, 1.57, 0.14], "Sn78": [7.35, 4.09, 2.28], "Sn79": [3.29, 6.45, 11.25], "Sn80": [0.55, 2.72, 8.95], "Sn81": [5.83, 10.04, 3.29], "Sn82": [1.43, 3.25, 1.09], "Sn83": [8.2, 1.77, 7.95], "Sn84": [-0.12, 0.58, 5.96], "Sn85": [6.14, 3.91, 10.3], "Sn86": [9.55, 7.96, 6.49], "Sn87": [3.93, 8.38, 5.34], "Sn88": [5.52, 3.35, 5.45], "Sn89": [7.88, 5.45, 7.72], "Sn90": [11.24, 10.25, 8.74], "Sn91": [9.36, 8.68, 3.19], "Sn92": [6.6, 6.61, 4.8], "Sn93": [8.15, 1.3, 4.24], "Sn94": [7.17, 9.48, 0.36], "Sn95": [10.37, 4.1, 6.19], "Sn96": [4.18, 9.2, 8.94], "Sn97": [2.78, 5.3, 5.3], "Sn98": [0.42, 0.61, 2.7], "Sn99": [1.91, 7.44, 7.88], "Sn100": [3.13, 1.02, 3.88], "Sn101": [5.05, 1.63, 0.93], "Sn102": [2.59, 9.67, 0.28], "Sn103": [7.71, 9.14, 8.89], "Sn104": [1.22, 6.54, 2.03], "Sn105": [10.31, 5.11, 3.42], "Li106": [1.02, 9.24, 3.71]}}, "gap_in_hse06_ev": 2.37, "gap_in_r2scan_ev": 1.29, "levels": [{"charges": "+1/0", "above_valence_edge_in_hse06_ev": null, "below_conduction_edge_in_hse06_ev": null, "notes_on_hse06": ["Here there is no value, as a carrier is spread over the cell at charge 0."]}], "states_in_hse06": [{"charge": "+1", "unpaired_electrons": 0, "lowest_of_the_charges_tried_at_fermi_levels": "throughout the gap", "formation_energy_in_r2scan_ev": -4.84, "correction_included_in_hse06_ev": 0.17, "bonds_of_the_added_Li": "O at 1.80, O at 1.96, O at 1.98, O at 2.02 Å", "unpaired_electrons_tried_in_either_method": [0], "starts": {"HSE06": 1, "r²SCAN": 7}, "largest_force_ev_per_angstrom": 0.012, "relaxed_positions_of_atoms_that_moved_over_0.15_angstrom": {"O22": [2.19, 8.01, 5.97], "O26": [10.17, 9.2, 5.03], "Sn84": [-0.16, 0.82, 5.96], "Li106": [1.09, 9.33, 5.42]}}, {"charge": "0", "unpaired_electrons": 1, "carriers": "some spread over the cell", "bonds_of_the_added_Li": "O at 1.80, O at 1.96, O at 1.97, O at 2.02 Å", "atoms_with_most_spin": [{"atom": "Sn77", "spin": 0.04, "from_the_added_atom_angstrom": 6.8, "bonds": "O at 2.02, O at 2.02, O at 2.05, O at 2.13, O at 2.16 Å"}], "unpaired_electrons_tried_in_either_method": [1], "starts": {"HSE06": 3, "r²SCAN": 13}, "largest_force_ev_per_angstrom": 0.01, "relaxed_positions_of_atoms_that_moved_over_0.15_angstrom": {"O22": [2.18, 8.01, 5.98], "O26": [10.17, 9.22, 5.03], "Sn84": [-0.17, 0.8, 5.96], "Li106": [1.09, 9.33, 5.42]}}]}